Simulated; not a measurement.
{"formula": "CuAlP2S6", "space_group": "R3", "property": "spin–orbit splittings at the band edges", "method": {"name": "r²SCAN with spin–orbit coupling", "program": "dft", "known_error": "In our tests on 11 semiconductors with no atom heavier than tellurium, r²SCAN's split-off energies were typically 5% under the measured ones (in Carrier and Wei, arXiv:cond-mat/0403409), while its gaps are usually too narrow, and its spin splittings have had only one test against measurement (Sakano et al., arXiv:1205.3005)."}, "notes": ["The bands, and so the gap, were made self-consistent with spin–orbit coupling, with no atom moved.", "Coordinates of k are in the reciprocal axes of the conventional cell.", "The remaining notes are on the crystal's structure and ground state.", "r²SCAN+rVV10 puts Cu's and Ag's filled d levels too high, so such a compound's gap is typically 0.6 to 1.1 eV too narrow, and can close."], "values": {"r²SCAN_gap_without_the_coupling_eV": 2.52, "r²SCAN_gap_with_the_coupling_eV": 2.51, "valence_top_at": "near k = (0.69, −0.34, 0.25)", "conduction_bottom_at": "Γ", "valence_spin_splitting_meV": 22, "conduction_spin_splitting_meV": 0, "conduction_spin_splitting_coefficient_α_eV_Å": "under 0.05"}, "structure": {"cell": {"a": 5.952, "c": 19.341}, "sites": [["Cu", "3a", 0, 0, 0], ["Al", "3a", 0, 0, 0.4106], ["P", "3a", 0, 0, 0.6802], ["P", "3a", 0, 0, 0.793], ["S", "9b", 0.0055, 0.3501, 0.1514], ["S", "9b", 0.0191, 0.6426, 0.9856]], "relaxed_in": "r²SCAN+rVV10", "starting_structure": "a calculated one, made by putting other elements into a structure from the Materials Project or the Crystallography Open Database and relaxing it with the learned potential PET-OMat"}, "ground_state": {"method": "r²SCAN+rVV10", "program": "dft", "energy_above_hull_meV_per_atom": 3, "magnetic_order": "none"}, "notes_on_the_results": {"notes": ["Without the coupling, neither edge is a threefold level that lies clear of the other bands, so no split-off energy is given.", "Spins at the valence edge: the band's two branches lie 22 meV apart. The edge is a valley away from the k-points at which time reversal makes them meet, so it has no linear coefficient. Of such points the band comes nearest to the edge at Γ, 18 meV lower, near which its branches part by 2αk, with α of 0.06 eV Å along [0 0 1] and under 0.05 across it.", "Spins at the conduction edge: the band's two branches lie within 1 meV of each other. Near Γ they have no splitting that is linear in k, or one with a coefficient under 0.05 eV Å. The fit gives about 0.022, which is too small to be resolved here."]}, "run_times": {"this_property": ["r²SCAN single point, 2 runs (10 atoms): 6 s (200 k-points) and 11 s (4×4×4 k-mesh) on 4 vCPUs.", "r²SCAN single point with band energies, 3 runs (10 atoms, 4×4×4 k-mesh): from 18 s (bands at 64 k-points) to 23 s (bands at 30 k-points) on 4 vCPUs (Intel Xeon), summing to 60 s.", "r²SCAN+SOC single point with band energies (10 atoms, 4×4×4 k-mesh, with a search for the band edges over many further k-points): 15 s on 16 vCPUs (AMD EPYC).", "Together these used 9.1 vCPU-minutes."]}}